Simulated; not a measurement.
{"formula": "Y3MgAgAu2Cd2", "space_group": "Amm2", "property": "orbital make-up of the electronic states", "method": {"name": "r²SCAN, with Löwdin's projections of the states", "program": "our DFT code", "known_error": "In our tests on 61 crystals, our DFT code and VASP agreed within 0.05 eV on a centre and 1 point on a share nine times in ten, but another choice of orbitals often changes a share by 10 to 60% of itself, and typically moves a centre by 0.1 eV, or by 0.3 for an early metal's d and 0.7 for a metal's p."}, "notes": ["Our DFT code projects the states on free atoms' orbitals, made orthogonal by Löwdin's method, and our own script averages over energy, so counts and shares are approximate.", "A shell's centre is the mean energy of the middle 80% of its filled states, over all its element's atoms, and its marks are the means around their 10% and 90% points. Its count includes its share of the bonds, so a formally empty shell has one too.", "In our tests against measurement (in arXiv:1505.05245 and arXiv:2007.11150), r²SCAN put the d states of Zn and Cd 1.6 to 3.2 eV too high.", "Energies are from the Fermi level, and states are counted down to −12 eV, or −17 for Y 4d and Cd 4d. A shell may have gaps between its marks, so its centre is a mean and needn't be a level. Weight in a distant band can pull a mark far out, and the centre too.", "Densities of states are of both spins, and are converged to about 5%, except beside narrow peaks and in dips. Those at the Fermi level are averaged over about 0.1 eV, so beside a steep edge they take in its tail.", "The d shell of Y is wide enough to take in part of the neighbours' states, so its weight in the filled states and at the Fermi level can be too high.", "These states are calculated without spin–orbit coupling, which would split Au 5d."], "caution": "Some of these results are doubtful; see the notes after them.", "structure": {"cell": {"a": 3.924, "b": 13.488, "c": 7.7}, "sites": [["Y", "2a", 0, 0, 0], ["Y", "4d", 0, 0.2105, 0.3942], ["Mg", "2b", 0.5, 0, 0.3449], ["Ag", "2a", 0, 0, 0.5896], ["Au", "4e", 0.5, 0.1621, 0.1035], ["Cd", "4e", 0.5, 0.1285, 0.7213]], "relaxed_in": "r²SCAN", "starting_structure": "a calculated one from the Open Quantum Materials Database"}, "values": {"filled_shells": {"Y 4d": {"electrons_per_atom": 2.3, "centre_eV": -2.08, "lower_mark_eV": -5.5, "upper_mark_eV": -0.2}, "Ag 4d": {"electrons_per_atom": 9.8, "centre_eV": -5.28, "lower_mark_eV": -5.8, "upper_mark_eV": -4.9}, "Au 5d": {"electrons_per_atom": 9.6, "centre_eV": -5.1, "lower_mark_eV": -5.6, "upper_mark_eV": -4.6}, "Cd 4d": {"electrons_per_atom": 9.9, "centre_eV": -9.03, "lower_mark_eV": -9.2, "upper_mark_eV": -8.9}}, "states_at_the_fermi_level_per_eV_per_atom": 0.72, "mean_states_per_eV_per_atom_in_ranges_from_the_fermi_level": {"−1.5 to 0 eV": 0.52, "−0.3 to 0 eV": 0.7, "0 to 0.3 eV": 0.67, "0 to 1.5 eV": 0.53}, "shares_at_the_fermi_level_percent": {"Y 4d": 57, "Au 5d": 2, "Ag 4d": 1, "the rest": 40}, "states_at_the_fermi_level_per_eV_per_atom_of_its_element": {"Y 4d": 1.23, "Ag 4d": 0.036, "Au 5d": 0.063, "Cd 4d": 0.008}}, "ground_state": {"method": "r²SCAN", "program": "our DFT code", "energy_above_hull_meV_per_atom": 0, "magnetic_order": "none"}, "notes_on_the_results": {"notes": ["Within 1.5 eV of the Fermi level the density of states, per eV and atom and averaged over about 0.1 eV, is highest (0.77) at −0.35 eV. It stays above half of that from −1.23 to +0.62 eV. Within 1.5 eV of the Fermi level it is lowest (0.22) at the lower end of that range.", "The rest of the states lies in shells that aren't named, such as most elements' outer s, or in no orbital, as between the atoms. At the Fermi level it is so large that the named shells are a poor description. Most metals' empty p shells aren't projected on, so their neighbours' counts and shares take in part of that weight."]}, "run_times": {"this_property": ["Our DFT code, r²SCAN single point with density of states (9 atoms, 324 k-points, 1,700-point k-mesh for the density of states): 1.9 min on 16 vCPUs (Intel Xeon)."]}}